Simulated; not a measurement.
{"formula": "Na2Pd3S4", "space_group": "Fddd", "property": "band gap", "method": {"name": "HSE06, without phonons or spin–orbit coupling, but for the values that name the coupling", "program": "dft", "known_error": "In our tests on nine compounds of Pd, Pt or Ir without moments, none an oxide, fluoride or chloride, HSE06 missed the measured gap by 0.3 eV on average, either way."}, "notes": ["HSE06's band edges were sought on its k-mesh, at points where the ground state's bands lie at or near their edges, and where its own levels pointed to a narrower gap. So a place that symmetry doesn't fix is usually taken from those bands, and is only rough.", "Coordinates of k are in the reciprocal axes of the conventional cell."], "caution": "The crystal's structure or ground state is in some doubt; see the notes after the results.", "values": {"band_gap_eV": 1.63, "gap_type": "indirect, but nearly direct", "valence_top_at": "near k = (0, 0, 0.5)", "conduction_bottom_at": "Γ", "least_direct_gap_eV": 1.64, "least_direct_gap_at": "Γ", "band_gap_with_spin_orbit_eV": 1.63}, "structure": {"origin_choice": 2, "cell": {"a": 6.536, "b": 9.847, "c": 23.125}, "sites": [["Na", "16g", 0.125, 0.125, 0.5464], ["Pd", "8a", 0.125, 0.125, 0.125], ["Pd", "16g", 0.125, 0.125, 0.3732], ["S", "32h", 0.1154, 0.3064, 0.0581]], "relaxed_in": "r²SCAN", "starting_structure": "a calculated one from the Open Quantum Materials Database"}, "ground_state": {"method": "r²SCAN", "program": "dft", "energy_above_hull_meV_per_atom": 69, "band_gap_eV": 0.8, "magnetic_order": "none"}, "notes_on_the_results": {"notes": ["At their nearest, the two edges' k-points lie 0.14 Å⁻¹ apart.", "Spin–orbit coupling doesn't change the gap in r²SCAN on this structure, and so is taken not to change HSE06's.", "The remaining notes are on the crystal's structure and ground state.", "The crystal lies 69 meV per atom above another structure of this formula, one from our own calculations in space group Immm."]}, "run_times": {"this_property": ["HSE06 single point with band energies (18 atoms, 48 k-points, bands at 3 k-points): 43 s on 16 vCPUs (Intel Xeon).", "r²SCAN+SOC single point with band energies (18 atoms, 48 k-points, with a search for the band edges over many further k-points): 28 s on 16 vCPUs (Intel Xeon).", "Together these used 19 vCPU-minutes.", "Of these, the runs added for a study of the band edges with spin–orbit coupling (methods run: r²SCAN+SOC) used 7.5 vCPU-minutes.", "A calculation may also rest on runs that weren't added for it."]}}